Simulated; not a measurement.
{"series": "Core levels after adsorption of ClF3 on the metals, nitrides and oxides that meet in selective deposition", "what_changes": "the surface", "about": "These values are gathered from the members' own records, and the series may have further members that aren't given here. A pair of members is compared in the methods that have both. The methods disagree on it if two put it in opposite orders, each by more than any stated margin, and it's otherwise too close to tell if one is within that margin. Signs are counted likewise. A percentage is null where the mean size is within the margin. Agreement between methods doesn't show that they're right.", "quantities": [{"quantity": "shift from free ClF3's F bonded to Cl, in eV", "methods_and_checks": ["Plane-wave PAW DFT in VASP 6.6.1, as the difference of total energies with and without a core hole, corrected on a surface for the hole's periodic images. Each functional takes the same structure, which r²SCAN+rVV10 in our DFT code relaxed, mostly from a learned potential's proposal. Each element's binding energies are tied to one measured line, so the functionals' agreement on their size shows little, and it's their changes between members that test them. The runs have a frozen core, and on our test molecules r²SCAN's 2p shifts of Al, Si, P and S were on average 6 to 7% larger than all-electron PySCF's, by up to 0.6 eV, and some metals' were off by as large a share or more. A small shift whose initial- and final-state parts nearly cancel can be off by a larger one. A member with unlike atoms of an element gives the sort that its note names. Unless the quantity names an element, that atom can be of another element from one member to the next, as the one that binds comes first. Outside metals each face has its own zero, its vacuum level, so a change of binding energy between faces includes that of their potentials, and spectra wouldn't show it as it stands. Members can differ in their site and coverage, and their own records have the known errors."], "members": [{"member": "Ru(0001), with a quarter layer of O in hcp hollows (2×2)", "note": "1s of F in ClF3, bonded to Ru of the surface; counted from free ClF3's F bonded to Cl (the one at 692.35 eV in r²SCAN, 1.71 Å from its heavy neighbour); its own record has a doubt; its sort is unchecked against measurements", "r²SCAN": -4.53, "RPBE": -4.59, "PBEsol": -4.36}, {"member": "β-Si₃N₄(0001) with 6.0 NH₂ and 6.0 NH per nm²", "note": "1s of F in ClF3, bonded to Cl; counted from free ClF3's F bonded to Cl (the mean of 3 such atoms, at 693.16 eV in r²SCAN, which lie from 692.35 to 694.77); its own record has a doubt; its sort is unchecked against measurements. Its energy was slow to settle, probably as electrons drifted into a level that the hole pulls down, so every functional's value may include some or all of that transfer.", "r²SCAN": -5.15, "HSE06": -5.21, "PBEsol": -5.1}, {"member": "hydroxylated α-Al₂O₃(0001), with 15.3 bridging OH per nm²", "note": "1s of F in ClF3 (which has no bond to the surface), bonded to Cl; the mean of 2 at -2.99 and 1 at -5.18 in r²SCAN; counted from free ClF3's F bonded to Cl (the mean of 2 such atoms, at 692.35 eV in r²SCAN) and free ClF3's F bonded to Cl (the one at 694.77 eV in r²SCAN, 1.61 Å from its heavy neighbour); its own record has a doubt; its sort is unchecked against measurements. At least one line's energy was slow to settle, probably as electrons drifted into a level that the hole pulls down, so every functional's value may include some or all of that transfer. At least one line's values, but for PBEsol's, are from a second start, which stops sooner, with less transfer of electrons, and where a transfer is real the first may be the better.", "r²SCAN": -3.72, "HSE06": -3.66, "PBEsol": -3.77}, {"member": "hydroxylated monoclinic HfO₂(-111), with 2.3 terminal OH and 2.3 bridging OH per nm²", "note": "1s of F in ClF3, bonded to Hf of the surface; counted from free ClF3's F bonded to Cl (the one at 692.35 eV in r²SCAN, 1.71 Å from its heavy neighbour); its own record has a doubt; its sort is unchecked against measurements. Its energy was slow to settle, probably as electrons drifted into a level that the hole pulls down, so every functional's value may include some or all of that transfer.", "r²SCAN": -2.9, "HSE06": -2.87, "PBEsol": -2.94}, {"member": "amorphous SiO₂ with 4.1 OH per nm²", "note": "1s of F in ClF3 (which has no bond to the surface), bonded to Cl; the mean of 2 at -1.39 and 1 at -1.61 in r²SCAN; counted from free ClF3's F bonded to Cl (the mean of 2 such atoms, at 692.35 eV in r²SCAN) and free ClF3's F bonded to Cl (the one at 694.77 eV in r²SCAN, 1.61 Å from its heavy neighbour); its own record has a doubt; its sort is unchecked against measurements. At least one line's energy was slow to settle, probably as electrons drifted into a level that the hole pulls down, so every functional's value may include some or all of that transfer. At least one line's values, but for PBEsol's, are from a second start, which stops sooner, with less transfer of electrons, and where a transfer is real the first may be the better.", "HSE06": -1.41}, {"member": "α-cristobalite SiO₂(101) with 2.4 OSiMe₃ and 2.4 OH per nm²", "note": "1s of F in ClF3 (which has no bond to the surface), bonded to Cl; the mean of 2 at -2.15 and 1 at -2.75 in r²SCAN; counted from free ClF3's F bonded to Cl (the mean of 2 such atoms, at 692.35 eV in r²SCAN) and free ClF3's F bonded to Cl (the one at 694.77 eV in r²SCAN, 1.61 Å from its heavy neighbour); its own record has a doubt; its sort is unchecked against measurements. At least one line's energy was slow to settle, probably as electrons drifted into a level that the hole pulls down, so every functional's value may include some or all of that transfer.", "r²SCAN": -2.35, "HSE06": -2.25, "PBEsol": -2.36}]}, {"quantity": "shift from free ClF3's Cl bonded to 3 F, in eV", "methods_and_checks": ["Plane-wave PAW DFT in VASP 6.6.1, as the difference of total energies with and without a core hole, corrected on a surface for the hole's periodic images. Each functional takes the same structure, which r²SCAN+rVV10 in our DFT code relaxed, mostly from a learned potential's proposal. Each element's binding energies are tied to one measured line, so the functionals' agreement on their size shows little, and it's their changes between members that test them. The runs have a frozen core, and on our test molecules r²SCAN's 2p shifts of Al, Si, P and S were on average 6 to 7% larger than all-electron PySCF's, by up to 0.6 eV, and some metals' were off by as large a share or more. A small shift whose initial- and final-state parts nearly cancel can be off by a larger one. A member with unlike atoms of an element gives the sort that its note names. Unless the quantity names an element, that atom can be of another element from one member to the next, as the one that binds comes first. Outside metals each face has its own zero, its vacuum level, so a change of binding energy between faces includes that of their potentials, and spectra wouldn't show it as it stands. Members can differ in their site and coverage, and their own records have the known errors."], "members": [{"member": "Ru(0001), with a quarter layer of O in hcp hollows (2×2)", "note": "2p3/2 of Cl in ClF3 (which has no bond to the surface), bonded to 2 F; counted from free ClF3's Cl bonded to 3 F; its own record has a doubt; its sort is unchecked against measurements", "r²SCAN": -6.68, "RPBE": -6.65, "PBEsol": -6.39}, {"member": "β-Si₃N₄(0001) with 6.0 NH₂ and 6.0 NH per nm²", "note": "2p3/2 of Cl in ClF3, bonded to 3 F, and to N of the surface; counted from free ClF3's Cl bonded to 3 F; its own record has a doubt; its sort is unchecked against measurements. Its energy was slow to settle, probably as electrons drifted into a level that the hole pulls down, so every functional's value may include some or all of that transfer. Its values, but for PBEsol's, are from a second start, which stops sooner, with less transfer of electrons, and where a transfer is real the first may be the better.", "r²SCAN": -5.64, "HSE06": -5.44, "PBEsol": -5.68}, {"member": "amorphous SiO₂ with 4.1 OH per nm²", "note": "2p3/2 of Cl in ClF3 (which has no bond to the surface), bonded to 3 F; counted from free ClF3's Cl bonded to 3 F; its own record has a doubt; its sort is unchecked against measurements. Its energy was slow to settle, probably as electrons drifted into a level that the hole pulls down, so every functional's value may include some or all of that transfer. Its values, but for PBEsol's, are from a second start, which stops sooner, with less transfer of electrons, and where a transfer is real the first may be the better.", "HSE06": -1.35, "PBEsol": -1.7}]}, {"quantity": "shift from the substrate's own line, of a surface atom that the species has changed, in eV", "methods_and_checks": ["Plane-wave PAW DFT in VASP 6.6.1, as the difference of total energies with and without a core hole, corrected on a surface for the hole's periodic images. Each functional takes the same structure, which r²SCAN+rVV10 in our DFT code relaxed, mostly from a learned potential's proposal. Each element's binding energies are tied to one measured line, so the functionals' agreement on their size shows little, and it's their changes between members that test them. The runs have a frozen core, and on our test molecules r²SCAN's 2p shifts of Al, Si, P and S were on average 6 to 7% larger than all-electron PySCF's, by up to 0.6 eV, and some metals' were off by as large a share or more. A small shift whose initial- and final-state parts nearly cancel can be off by a larger one. A member with unlike atoms of an element gives the sort that its note names. Unless the quantity names an element, that atom can be of another element from one member to the next, as the one that binds comes first. Outside metals each face has its own zero, its vacuum level, so a change of binding energy between faces includes that of their potentials, and spectra wouldn't show it as it stands. Members can differ in their site and coverage, and their own records have the known errors."], "members": [{"member": "Ru(0001), with a quarter layer of O in hcp hollows (2×2)", "note": "3d5/2 of surface Ru bonded to 9 Ru, and to F of the species; its own record has a doubt; its sort is unchecked against measurements", "r²SCAN": -0.17, "RPBE": -0.15, "PBEsol": -0.12}, {"member": "β-Si₃N₄(0001) with 6.0 NH₂ and 6.0 NH per nm²", "note": "1s of surface N bonded to 2 H and Si, and to Cl of the species; its sort is unchecked against measurements", "r²SCAN": 3.09, "HSE06": 3.1, "PBEsol": 2.93}, {"member": "hydroxylated monoclinic HfO₂(-111), with 2.3 terminal OH and 2.3 bridging OH per nm²", "note": "4f7/2 of surface Hf bonded to 6 O, and to F of the species; its own record has a doubt; its sort is unchecked against measurements", "r²SCAN": 0.24, "HSE06": 0.24, "PBEsol": 0.23}], "agreement": {"margin": 0.1, "all methods": {"on_each_member's_sign": {"agree": 3, "disagree": 0}, "on_each_pair's_order": {"agree": 3, "disagree": 0}}, "PBEsol against r²SCAN": {"on_each_member's_sign": {"agree": 3, "disagree": 0}, "on_each_pair's_order": {"agree": 3, "disagree": 0}, "mean_difference": -0.04, "mean_absolute_difference_as_percent_of_the_mean_size": 6.3, "mean_absolute_difference_in_changes_between_members_as_percent_of_their_mean_size": 6.4}, "HSE06 against r²SCAN": {"on_each_member's_sign": {"agree": 2, "disagree": 0}, "on_each_pair's_order": {"agree": 1, "disagree": 0}, "mean_difference": 0.005, "mean_absolute_difference_as_percent_of_the_mean_size": 0.3, "mean_absolute_difference_in_changes_between_members_as_percent_of_their_mean_size": 0.4}}}, {"quantity": "Cl 2p3/2 binding energy from the clean face's vacuum level, in eV", "methods_and_checks": ["Plane-wave PAW DFT in VASP 6.6.1, as the difference of total energies with and without a core hole, corrected on a surface for the hole's periodic images. Each functional takes the same structure, which r²SCAN+rVV10 in our DFT code relaxed, mostly from a learned potential's proposal. Each element's binding energies are tied to one measured line, so the functionals' agreement on their size shows little, and it's their changes between members that test them. The runs have a frozen core, and on our test molecules r²SCAN's 2p shifts of Al, Si, P and S were on average 6 to 7% larger than all-electron PySCF's, by up to 0.6 eV, and some metals' were off by as large a share or more. A small shift whose initial- and final-state parts nearly cancel can be off by a larger one. A member with unlike atoms of an element gives the sort that its note names. Unless the quantity names an element, that atom can be of another element from one member to the next, as the one that binds comes first. Outside metals each face has its own zero, its vacuum level, so a change of binding energy between faces includes that of their potentials, and spectra wouldn't show it as it stands. Members can differ in their site and coverage, and their own records have the known errors."], "members": [{"member": "β-Si₃N₄(0001) with 6.0 NH₂ and 6.0 NH per nm²", "note": "2p3/2 of Cl in ClF3, bonded to 3 F, and to N of the surface; its own record has a doubt; its sort is unchecked against measurements. Its energy was slow to settle, probably as electrons drifted into a level that the hole pulls down, so every functional's value may include some or all of that transfer. Its values, but for PBEsol's, are from a second start, which stops sooner, with less transfer of electrons, and where a transfer is real the first may be the better.", "r²SCAN": 207.15, "HSE06": 207.67, "PBEsol": 206.9}, {"member": "amorphous SiO₂ with 4.1 OH per nm²", "note": "2p3/2 of Cl in ClF3 (which has no bond to the surface), bonded to 3 F; its own record has a doubt; its sort is unchecked against measurements. Its energy was slow to settle, probably as electrons drifted into a level that the hole pulls down, so every functional's value may include some or all of that transfer. Its values, but for PBEsol's, are from a second start, which stops sooner, with less transfer of electrons, and where a transfer is real the first may be the better.", "HSE06": 211.77, "PBEsol": 210.88}]}, {"quantity": "F 1s binding energy from the clean face's vacuum level, in eV", "methods_and_checks": ["Plane-wave PAW DFT in VASP 6.6.1, as the difference of total energies with and without a core hole, corrected on a surface for the hole's periodic images. Each functional takes the same structure, which r²SCAN+rVV10 in our DFT code relaxed, mostly from a learned potential's proposal. Each element's binding energies are tied to one measured line, so the functionals' agreement on their size shows little, and it's their changes between members that test them. The runs have a frozen core, and on our test molecules r²SCAN's 2p shifts of Al, Si, P and S were on average 6 to 7% larger than all-electron PySCF's, by up to 0.6 eV, and some metals' were off by as large a share or more. A small shift whose initial- and final-state parts nearly cancel can be off by a larger one. A member with unlike atoms of an element gives the sort that its note names. Unless the quantity names an element, that atom can be of another element from one member to the next, as the one that binds comes first. Outside metals each face has its own zero, its vacuum level, so a change of binding energy between faces includes that of their potentials, and spectra wouldn't show it as it stands. Members can differ in their site and coverage, and their own records have the known errors."], "members": [{"member": "β-Si₃N₄(0001) with 6.0 NH₂ and 6.0 NH per nm²", "note": "1s of F in ClF3, bonded to Cl; its own record has a doubt; its sort is unchecked against measurements. Its energy was slow to settle, probably as electrons drifted into a level that the hole pulls down, so every functional's value may include some or all of that transfer.", "r²SCAN": 688.01, "HSE06": 687.9, "PBEsol": 688.07}, {"member": "hydroxylated α-Al₂O₃(0001), with 15.3 bridging OH per nm²", "note": "1s of F in ClF3 (which has no bond to the surface), bonded to Cl; the mean of 2 at 689.36 and 1 at 689.59 in r²SCAN; its own record has a doubt; its sort is unchecked against measurements. At least one line's energy was slow to settle, probably as electrons drifted into a level that the hole pulls down, so every functional's value may include some or all of that transfer. At least one line's values, but for PBEsol's, are from a second start, which stops sooner, with less transfer of electrons, and where a transfer is real the first may be the better.", "HSE06": 689.45, "PBEsol": 689.4}, {"member": "hydroxylated monoclinic HfO₂(-111), with 2.3 terminal OH and 2.3 bridging OH per nm²", "note": "1s of F in ClF3, bonded to Hf of the surface; its own record has a doubt; its sort is unchecked against measurements. Its energy was slow to settle, probably as electrons drifted into a level that the hole pulls down, so every functional's value may include some or all of that transfer.", "r²SCAN": 689.45, "HSE06": 689.37, "PBEsol": 689.5}, {"member": "amorphous SiO₂ with 4.1 OH per nm²", "note": "1s of F in ClF3 (which has no bond to the surface), bonded to Cl; the mean of 2 at 690.96 and 1 at 693.16 in r²SCAN; its own record has a doubt; its sort is unchecked against measurements. At least one line's energy was slow to settle, probably as electrons drifted into a level that the hole pulls down, so every functional's value may include some or all of that transfer. At least one line's values, but for PBEsol's, are from a second start, which stops sooner, with less transfer of electrons, and where a transfer is real the first may be the better.", "PBEsol": 691.62}, {"member": "α-cristobalite SiO₂(101) with 2.4 OSiMe₃ and 2.4 OH per nm²", "note": "1s of F in ClF3 (which has no bond to the surface), bonded to Cl; the mean of 2 at 690.20 and 1 at 692.03 in r²SCAN; its own record has a doubt; its sort is unchecked against measurements. At least one line's energy was slow to settle, probably as electrons drifted into a level that the hole pulls down, so every functional's value may include some or all of that transfer.", "r²SCAN": 690.81, "HSE06": 690.86, "PBEsol": 690.81}]}]}